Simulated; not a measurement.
{"formula": "ZnS", "space_group": "P3m1", "property": "effective masses", "method": {"name": "r²SCAN without spin–orbit coupling or phonons, as the bare bands' conductivity masses, averaged over each edge's carriers at 300 K", "program": "The DFT code and BoltzTraP2 26.3.1", "known_error": "In our tests against HSE06 with spin–orbit coupling, r²SCAN's mean masses were 8% off for the electrons of 12 semiconductors and 13% off for the holes of nine, which were mostly too light."}, "notes": ["A carrier's mass is the harmonic mean over directions.", "The distance to the next band is the least at one k-point, among the states within 0.1 eV of the edge.", "Spin–orbit coupling splits a degenerate valence top, and can make the holes' density-of-states mass lighter.", "The remaining notes are on the crystal's structure and ground state.", "The gap in r²SCAN is typically 20 to 30% too narrow, by our tests."], "structure": {"cell": {"a": 3.809, "c": 43.626}, "sites": [["Zn", "1a", 0, 0, 0], ["Zn", "1a", 0, 0, 0.143], ["Zn", "1a", 0, 0, 0.286], ["Zn", "1a", 0, 0, 0.5715], ["Zn", "1a", 0, 0, 0.7144], ["Zn", "1b", "1/3", "2/3", 0.0714], ["Zn", "1b", "1/3", "2/3", 0.2145], ["Zn", "1b", "1/3", "2/3", 0.4287], ["Zn", "1b", "1/3", "2/3", 0.643], ["Zn", "1b", "1/3", "2/3", 0.8572], ["Zn", "1c", "2/3", "1/3", 0.3573], ["Zn", "1c", "2/3", "1/3", 0.5002], ["Zn", "1c", "2/3", "1/3", 0.7858], ["Zn", "1c", "2/3", "1/3", 0.9287], ["S", "1a", 0, 0, 0.0535], ["S", "1a", 0, 0, 0.1966], ["S", "1a", 0, 0, 0.3395], ["S", "1a", 0, 0, 0.625], ["S", "1a", 0, 0, 0.7679], ["S", "1b", "1/3", "2/3", 0.125], ["S", "1b", "1/3", "2/3", 0.2681], ["S", "1b", "1/3", "2/3", 0.4823], ["S", "1b", "1/3", "2/3", 0.6966], ["S", "1b", "1/3", "2/3", 0.9108], ["S", "1c", "2/3", "1/3", 0.4108], ["S", "1c", "2/3", "1/3", 0.5537], ["S", "1c", "2/3", "1/3", 0.8393], ["S", "1c", "2/3", "1/3", 0.9822]], "relaxed_in": "r²SCAN", "starting_structure": "a calculated one from the Materials Project"}, "values": {"electron_mass_mₑ": 0.21, "electron_masses_by_direction_mₑ": {"in the ab plane": 0.21, "along c": 0.21}, "electron_density_of_states_mass_mₑ": 0.2, "effective_density_of_conduction_states_at_300_K_per_cm3": 2.3e+18, "conduction_bottom_at": "Γ", "distance_to_the_next_conduction_band_eV": 0.02, "hole_mass_mₑ": 1.3, "hole_masses_by_direction_mₑ": {"in the ab plane": 1.0, "along c": 2.1}, "hole_density_of_states_mass_mₑ": 1.8, "effective_density_of_valence_states_at_300_K_per_cm3": 6e+19, "valence_top_at": "Γ", "distance_to_the_next_valence_band_eV": 0.0}, "measured": ["Measured on ZnS (phase not stated): electron mass 0.28 m_e (300 K).", "Measured on ZnS (wurtzite, P63mc): electron mass 0.28 m_e (in the basal plane).", "Measured on ZnS (wurtzite, P63mc): electron mass 0.28 m_e (along c).", "Measured on ZnS (phase not stated): electron mass 0.28 m_e (at Γ).", "Measured on ZnS (phase not stated): hole mass 0.58 m_e.", "Measured on ZnS (phase not stated): hole mass 0.49 m_e (in the basal plane).", "Measured on ZnS (wurtzite, P63mc): hole mass 1.4 m_e (along c).", "Measured on ZnS (phase not stated): hole mass 0.59 m_e.", "Measured on ZnS (phase not stated): hole mass 1.4 m_e (along c).", "Measured on ZnS (α, P63mc): hole mass 0.5 m_e (in the basal plane)."], "ground_state": {"method": "r²SCAN", "program": "dft", "energy_above_hull_meV_per_atom": 0, "magnetic_order": "none"}, "notes_on_the_results": {"notes": ["Two bands meet at the valence top."]}, "run_times": {"this_property": ["r²SCAN single point with band energies, 6 runs (28 atoms, 36 k-points): from 26 s (bands at 16 k-points) to 6.2 min (bands at 320 k-points) on 16 vCPUs, summing to 15 min.", "BoltzTraP2, band interpolation and Boltzmann transport (28 atoms, 21 bands, 181 irreducible k-points): 12 s on 4 vCPUs (Intel Xeon).", "Together these used 3.9 vCPU-hours."]}}